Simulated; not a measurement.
{"formula": "YCu2Zn", "space_group": "Pnma", "property": "optical response and colour of a metal", "method": {"name": "r²SCAN", "program": "dft", "known_error": "In our tests on 21 metals, its reflectance near 633 nm missed the measured one by 4 percentage points in the median, but by 19 to 28 in copper, TiN and AuAl₂, and in an earlier test by 38 in VN."}, "notes": ["The spectrum is that of independent particles, without local fields or spin–orbit coupling. The free electrons' damping isn't calculated, but taken as 0.1 eV. The transitions between bands are smeared by 0.1 eV, and their lifetimes, which would smooth peaks and dips, are left out.", "A reflectance is a flat surface's at normal incidence, and the colour is that of its mirror reflection in daylight. They and ε are means over polarisations. The film is free-standing and has that mean ε, and the sunlight is AM1.5G. The sphere is far smaller than the wavelength, and a value for a range is a mean over photon energy.", "r²SCAN puts the filled d bands of Cu too high, so any transitions from them begin too low, in a true metal by some tenths of an eV.", "The lowest plasmon is taken as the first energy at which ε₁ rises through zero with an ε₂ under 2, or under 5 if that zero is sharp. The strongest peak of energy loss can lie far higher. Over 8 eV ε₁ often grazes zero, so the plasmon can be many eV wide, and another zero could have counted. Its energy hasn't been tested against measurement."], "values": {"unscreened_plasma_energy_of_free_electrons_eV": 4.24, "least_unscreened_plasma_energy_over_polarisations_eV": 2.61, "polarisation_of_plasmon_and_onset": "along b", "lowest_plasmon_eV": 13.08, "interband_onset_eV": null, "reflectance_percent": {"450 nm": 55, "550 nm": 52, "633 nm": 59, "650 nm": 60}, "permittivity_at_633_nm": {"ε1": -5.7, "ε2": 19}, "interband_ε2": {"0.5 eV": 65, "0.75 eV": 46, "1 eV": 40, "1.25 eV": 27, "1.5 eV": 20, "2 eV": 18, "3 eV": 11, "5 eV": 5.8}, "plasmonic_quality_−ε1/ε2_at_633_nm": 0.3, "colour_CIELAB": {"L*": 79, "a*": 4, "b*": 0, "C*": 4}, "sunlight_absorbed_by_an_opaque_piece_percent": 36, "daylight_through_a_10_nm_film_percent": 26, "width_of_hyperbolic_range_eV": 0.0, "absorption_of_a_small_sphere_in_water_um2_per_um3": {"400 to 700 nm": 18, "700 to 1350 nm": 5.2}, "mean_interband_ε2_from_800_to_2500_nm": 37}, "structure": {"cell": {"a": 6.939, "b": 4.08, "c": 9.364}, "sites": [["Y", "4c", 0.2253, 0.25, 0.182], ["Cu", "4c", 0.0704, 0.25, 0.8835], ["Cu", "4c", 0.2617, 0.25, 0.4713], ["Zn", "4c", 0.4472, 0.25, 0.8963]], "relaxed_in": "r²SCAN", "starting_structure": "a calculated one from the Alexandria database"}, "ground_state": {"method": "r²SCAN", "program": "dft", "energy_above_hull_meV_per_atom": 22, "magnetic_order": "none"}, "notes_on_the_results": {"notes": ["The free electrons' plasma energy is 4.24 eV (4.6 along a, 5.1 along b and 2.6 along c). The plasmon is given for light polarised along b, where the crystal conducts best. With the transitions between bands, the lowest plasmon lies at 13.08 eV, where that polarisation's ε₁ rises through zero and ε₂, with the free electrons' part, is 0.75.", "For light polarised along b, the ε₂ of the transitions between bands is already over 1 at 0.3 eV, the lowest energy that is looked at, so no onset is given. A clear window, in which it stays under 1 just above the plasmon, is looked for only where the plasmon lies under 5 eV.", "At 633 nm, depending on the polarisation, it reflects 54% along a, 62% along b and 62% along c, a contrast of 9 points by the unrounded values.", "The absorption of a small sphere of it in water has no strong, clear peak between 0.5 and 5 eV, but rises to 82 μm² per μm³ by 5 eV. The sphere's plasmon needs ε₁ near −3.5 and a small ε₂.", "From 2.25 eV to 3.25 eV, ε₁ is negative for one polarisation and positive for another, and that is the widest of several such stretches. But to count as hyperbolic it has to be larger in size than ε₂ in both, and no such range is 0.05 eV wide. Within that stretch it comes nearest at 2.76 eV, where ε is 3.2 + 11i along a, −5.8 + 9.9i along b and −12 + 16i along c."]}, "run_times": {"this_property": ["r²SCAN single point with independent-particle optics (16 atoms, 240 k-points, 120-point k-mesh for the optics, 223 bands, k·p interpolation between the k-points): 2.5 min on 4 vCPUs (AMD EPYC)."]}}